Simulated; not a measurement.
{"formula": "Ba2BiF8", "space_group": "Imm2", "property": "effective masses", "method": {"name": "r²SCAN without spin–orbit coupling or phonons, as the bare bands' conductivity masses, averaged over each edge's carriers at 300 K", "program": "The DFT code and BoltzTraP2 26.3.1", "known_error": "We have no test on magnets or on bands as narrow as its electrons' and holes', whose masses depend strongly on the functional, and whose real carriers often hop as small polarons."}, "notes": ["A carrier's mass is the harmonic mean over directions.", "The distance to the next band is the least at one k-point, among the states within 0.1 eV of the edge.", "The masses are averaged over magnetic domains.", "Spin–orbit coupling on its heavy atoms can change the masses markedly.", "The moments are held in their order, which a real crystal may have lost at 300 K. Another order, even of nearly the same energy, can halve or double a heavy mass.", "Values are capped at 50 mₑ. A heavier mass is only rough, and the interpolation's noise can make it far too light.", "The remaining notes are on the crystal's structure and ground state.", "The ground state's two gaps alone don't show whether spin–orbit coupling has inverted the bands.", "r²SCAN can choose the wrong magnetic order, or give one to a crystal that really has none."], "caution": "Some of these results are doubtful; see the notes after them.", "values": {"electron_mass_mₑ": 29, "electron_masses_by_direction_mₑ": {"along b": 13, "along a": "over 50", "along c": "over 50"}, "electron_density_of_states_mass_mₑ": 16, "effective_density_of_conduction_states_at_300_K_per_cm3": 1.6e+21, "distance_to_the_next_conduction_band_of_its_spin_eV": "over 5", "hole_mass_mₑ": 15, "hole_masses_by_direction_mₑ": {"along b": 7.1, "along a": 29, "along c": 42}, "hole_density_of_states_mass_mₑ": 13, "effective_density_of_valence_states_at_300_K_per_cm3": 1.1e+21, "distance_to_the_next_valence_band_of_its_spin_eV": 0.92}, "structure": {"cell": {"a": 5.611, "b": 13.117, "c": 4.569}, "sites": [["Ba", "4d", 0, 0.3181, 0], ["Bi", "2a", 0, 0, 0.1258], ["F", "4c", 0.2411, 0, 0.4866], ["F", "4d", 0, 0.2041, 0.4823], ["F", "8e", 0.246, 0.1196, 0.9986]], "relaxed_in": "r²SCAN", "starting_structure": "a calculated one from the Alexandria database"}, "ground_state": {"method": "r²SCAN", "program": "dft", "energy_above_hull_meV_per_atom": 52, "magnetic_order": "antiferromagnetic"}, "notes_on_the_results": {"notes": ["Electrons: 13.0 mₑ along b, 62 along a and 88 along c, with a harmonic mean of 28.7. Their density-of-states mass, with all bands and valleys, is 16.1 mₑ. At the edge's own wavevector, the next band of its spin lies 5.64 eV higher. Among the states within 0.1 eV of the edge, that vertical distance falls to about 5.28 eV.", "The gap of these bands, 0.59 eV, is well under HSE06's, 1.47, so their edges may be other states than the real ones, or have other shapes.", "The magnetic cell is twice as large as the crystal's primitive cell. That folds the bands, so the next band can be the same one, brought from another wavevector.", "The remaining notes are on the crystal's structure and ground state.", "Each spin is spread over several atoms or lies between them. The spin density's absolute value adds up to 1.05 μB per formula unit, and the moments within atomic spheres, without their signs, to 0.81. The state that counts as parallel spins has a net moment of 1.00 μB per formula unit.", "Where a spin is spread over several atoms, as here, the gap in r²SCAN was typically about half of HSE06's in our tests.", "By the formula's charges, its Bi has a partly filled s shell, so in the real crystal those ions may split into two valences, and have no moments. In our tests the lowest forms of BaBiO₃, SrBiO₃ and BiO₂ had two Bi sites and no moments."]}, "run_times": {"this_property": ["r²SCAN single point with band energies, 2 runs (22 atoms, 144 k-points, spin-polarised): 2.4 min (bands at 1 k-point) and 3.8 min (bands at 63 k-points) on 4 vCPUs (Intel Xeon).", "r²SCAN single point with band energies, 3 runs (22 atoms, 144 k-points, spin-polarised): from 2.8 min to 6.3 min (both of those: bands at 320 k-points) on 16 vCPUs (Intel Xeon), summing to 12 min.", "BoltzTraP2, band interpolation and Boltzmann transport (22 atoms, 4 bands, 219 irreducible k-points): 5 s on 4 vCPUs (AMD EPYC).", "Together these used 3.7 vCPU-hours."]}}